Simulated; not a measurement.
{"film": "amorphous In–Ga–Zn oxide (In:Ga:Zn = 4:2:3)", "defect": "one H in an oxygen vacancy", "method": "Plane-wave PAW DFT in VASP 6.6.1, with the potentials In_d, Ga_d_GW, Zn, O and H, at 450 eV, in a periodic amorphous cell of about 72 metal atoms, made self-consistent at the one k-point (¼, ¼, ¼). Each run begins with a rough one in PBEsol, which in a charged cell gives a BRMIX warning, as it starts from neutral atoms. Every run is a single point at a structure that r²SCAN relaxed in our DFT code, in a cell that a learned potential had quenched. A defect's structure is a minimum from a search about one site. It needn't be the lowest there, nor its charge the stable one. The cell has one defect for about 100 O, and a uniform background cancels any charge. Its O are matched to the perfect film's by the least movement, which also names any vacant site, and a distance from the defect is from the nearest of that site and its H. r²SCAN and LAK are meta-GGAs, and HSE06 is a screened hybrid. A shift is a core electron's binding energy, as XPS sees it, less its element's mean in the perfect cell. An initial-state shift has no hole, and is that of the depth of r²SCAN's 1s level, for the metals too. A shift with the hole comes from the cost in total energy of taking an electron from one atom's O 1s, In 3d, Ga 2p or Zn 2p shell and out of the cell, while the valence electrons relax, without spin, and the atoms and the other core electrons are held. That cost less the 1s level's depth is set against its mean over eight O, or two atoms of that metal, drawn at random from the perfect cell, and the difference is added to the initial-state shift. A defect's cell is aligned with the perfect one on the levels of the half of the atoms that lie furthest from the defect. The atoms described are any hydroxyl's O, the nearest metal to any H on metal and, where electrons are trapped, the nearby metal or pair of metals whose spheres gain most s electrons in r²SCAN. Beside an H, those must also match the metals that hold the electrons in our DFT code. If that leaves no O or no metal, the most changed one is added, which is that within 4 Å whose 1s level the defect moves most, up or down. In, Ga and Zn count as bonded to O within 2.65, 2.35 and 2.5 Å, and to H within 2.45, 2.2 and 2.25, and H to O within 1.3.", "film's_making": "The film is modelled by 6 cubic, periodic and stoichiometric cells of 168 atoms, with no surface and no hydrogen of their own. A learned potential cooled each from a melt, at 10 K/ps from 1,900 to 700 K, at no pressure. 2 more of this film's cells were dropped for beginning to crystallise. r²SCAN relaxed the cells to zero pressure, though a cube keeps a shear stress of about 1 GPa, and aged them: it put a vacancy (neutral, and +2) or a proton at each O, or a hydride beside each metal atom, relaxed, undid that and relaxed again, and kept any form that was over 0.04 eV lower with no O–O or metal–metal bond. A wider search can still find lower ones. A sputtered or ALD film isn't made so, and its structure may differ.", "known_errors": "An initial-state shift can have the wrong sign beside a defect: in our first 450 or so defects, r²SCAN's hole added 0.4 to 1.0 eV at a hydroxyl, and took 0.3 to 1.0 eV from a metal with trapped electrons, 0.2 ± 0.1 from a hydride's metal and 0.1 ± 0.2 from an O beside a vacancy. Beside a charged defect that was alone, with no free carriers, the shifts would be roughly 0.2 eV higher for each positive charge and lower for each negative one, which can be 100% of them, and that isn't added. The few drawn atoms leave the zero of the shifts with a hole unsure by about 0.04 eV, or 8% of a shift of 0.5 eV. In five defects' cells, a cutoff of 600 eV or four k-points moved r²SCAN's shifts by at most 0.01 eV, or 2% of their mean size. Between gases, such shifts were within about 5% of those of PySCF with all electrons, though each metal had only two or three gases. No larger cell was tried, and no second code has repeated a film.", "lab_check": "Against hydroxyls' measured O 1s shifts in eight crystalline hydroxides and oxyhydroxides, r²SCAN's were 14% (0.16 eV) off on average, mostly too small, which passes our bar of 25%. LAK's and HSE06's were 12% off. In amorphous InGaZnO₄, ZnGa₂O₄ and ZnAl₂O₄, seven separations of O 1s from a metal's line, less the same in that metal's own oxide, were 92% (0.23 eV) off in r²SCAN, which misses that bar, though the sources themselves scatter by 0.1 to 0.3 eV. The shifts of metal–metal bonds in GaSe and InSe had the right sign and were 33% too small, but are too few for a test. No shift at a vacancy or a hydride was checked.", "series": "XPS shifts: single H atoms in oxygen vacancies in amorphous In–Ga–Zn oxide (In:Ga:Zn = 4:2:3)", "cell": {"name": "cell 4, site 80", "atoms_with_no_defect": "In32 Ga16 Zn24 O96", "side_Å": 12.96, "film's_density_g/cm³": 6.04}, "charge": "+1", "hydrogen_is": "H on metal", "metals_about_the_vacant_site_in_the_perfect_film": "In3Zn", "atoms_within_4_Å_of_the_defect_or_described_below,_by_their_numbers_in_this_cell,_xyz_in_Å": "the vacant site: 0.17 0.24 -0.38; H 167: 0.00 0.00 0.00; Zn 64: 0.35 0.14 1.58; In 28: -1.23 -0.37 -1.55; O 116: 0.68 -0.29 -2.54; In 7: 1.66 -1.60 -1.12; O 149: -1.46 1.16 1.95; O 114: -0.24 -2.53 -1.04; O 138: 1.76 2.52 -0.33; O 128: 2.70 -0.74 0.52; O 75: -1.39 1.80 -2.32; O 150: -2.94 0.40 -0.61; In 12: -0.10 3.19 -1.27; O 163: 0.74 -1.50 2.66; Zn 60: -2.92 0.13 1.31; O 127: -2.38 -1.67 1.63; O 112: 1.02 1.48 2.88; Zn 69: 1.32 1.19 -3.65; O 100: -0.29 3.73 0.76; Zn 67: -0.98 -2.45 2.67; In 30: 1.69 3.10 1.69; Zn 68: -1.94 3.01 1.43; O 148: 0.82 3.07 -3.11", "atoms": [{"line": "O 1s of atom 127", "is": "the most changed O within 4 Å", "neighbours_(and_how_many_O_each_metal_has)": "Ga at 1.81 Å (4 O), Zn at 1.90 Å (4 O), Zn at 1.91 Å (4 O)", "from_the_defect_Å": 3.33, "in_the_perfect_film": "Ga at 1.85 Å (4 O), Zn at 1.99 Å (4 O), Zn at 2.01 Å (4 O), In at 2.29 Å (5 O)", "moved_from_there_Å": 0.63, "initial-state_shift_in_r²SCAN_eV": -0.27, "of_which_the_change_from_the_perfect_film_eV": -0.65, "shift_with_the_hole_eV": {"r²SCAN": -0.08, "LAK": -0.06, "HSE06": -0.12}}, {"line": "Zn 2p of atom 64", "is": "the nearest metal to an H on metal", "neighbours": "O at 1.98, 2.00 and 2.12 Å; H at 1.62 Å; nearest metal In at 3.02 Å", "from_the_defect_Å": 1.62, "in_the_perfect_film": "O at 1.94, 2.00, 2.02 and 2.14 Å; nearest metal In at 3.04 Å", "moved_from_there_Å": 0.07, "initial-state_shift_in_r²SCAN_eV": 0.85, "of_which_the_change_from_the_perfect_film_eV": 0.47, "shift_with_the_hole_eV": {"r²SCAN": 0.48, "LAK": 0.51, "HSE06": 0.46}}], "other_atoms_within_4_Å": {"columns": "the atom (and its neighbours), its distance from the defect in Å, its initial-state shift in r²SCAN, and the change in that from the perfect film, in eV", "rows": ["In 28 (5 O and 1 H, was 5 O) 1.92 0.53 0.19", "O 116 (In2Zn, was InZn2) 2.29 -0.09 0.49", "In 7 (5 O, was 6 O) 2.48 -0.01 0.19", "O 149 (InZn3) 2.70 0.38 0.06", "O 114 (In4) 2.74 0.03 -0.09", "O 138 (In2Ga) 2.78 0.19 0.21", "O 128 (In2Ga) 2.85 0.42 0.28", "O 75 (In3Zn, was In2Zn) 2.94 0.41 0.55", "O 150 (In3Zn) 3.03 -0.27 0.09", "In 12 (5 O) 3.09 0.44 0.25", "O 163 (In2Zn2) 3.14 0.24 0.02", "Zn 60 (4 O) 3.21 -0.30 -0.40", "O 112 (In2Zn2) 3.39 0.32 -0.06", "Zn 69 (4 O) 3.59 0.41 0.30", "O 100 (In2Zn2) 3.70 0.20 0.06", "Zn 67 (4 O) 3.76 -0.42 -0.36", "In 30 (5 O) 3.84 0.35 0.11", "Zn 68 (4 O) 3.86 0.28 -0.08", "O 148 (InGaZn) 3.99 -0.08 0.07"]}, "initial-state_shifts_in_r²SCAN_of_the_cell's_95_O": {"mean_change_from_the_perfect_film_of_the_12_within_4_Å_eV": 0.08, "greatest_eV": {"here": 0.91, "at_the_same_sites_in_the_perfect_film": 0.89}, "number_over_+0.8_eV": {"here": 1, "at_the_same_sites_in_the_perfect_film": 2}}, "rough_addition_to_the_shifts_beside_the_defect_if_it_were_alone,_with_no_background_or_free_carriers,_as_a_point_charge_in_the_film's_calculated_static_permittivity_eV": 0.2, "mean_seconds_for_one_hole_on_16_vCPUs,_with_the_last_two_starting_from_r²SCAN's_orbitals": {"the start in PBEsol": 254, "r²SCAN": 332, "LAK": 420, "HSE06": 2258}, "run_times": ["r²SCAN ground state, with core levels and field gradients, in VASP, 2 runs (168 atoms): 431 to 640 s each on 16 vCPUs (AMD EPYC, Intel Xeon).", "single points with a core hole in r²SCAN, then LAK, then HSE06, in VASP, 2 runs (168 atoms): 2,351 to 4,179 s each on 16 vCPUs (AMD EPYC, Intel Xeon).", "LAK ground state, with core levels and field gradients, in VASP (168 atoms): 1,170 s on 16 vCPUs (AMD EPYC).", "HSE06 ground state, with core levels and field gradients, in VASP (168 atoms): 2,036 s on 16 vCPUs (Intel Xeon)."]}